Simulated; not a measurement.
{"formula": "VFe5Al4", "space_group": "P4/mmm", "property": "magnetocrystalline anisotropy and orbital moments", "method": {"name": "r²SCAN with spin–orbit coupling, in the projected form, by second variation, summed by tetrahedra", "program": "dft", "known_error": "On 20 ferromagnetic metals in our tests, given their measured structures and orders, it had the measured easy direction for 16 and the anisotropy constant within a factor of two for 10, but another order can reverse its sign. r²SCAN has no unique form for spins that can tilt. On 60 random magnets with small cells, in the DFT code but with smearing, older PAW data and coarser k-meshes, the spin–orbit part in its multicollinear form, which we trust less, differed from the projected form's by a median of 21%, and had the other sign for 6. In the projected form, second variation came within 10% of self-consistent runs for 56 of the 58 of those that had both."}, "notes": ["The anisotropy is for 0 K, and includes the dipolar energy. We haven't tested the orbital moments against measurements.", "The remaining notes are on the crystal's structure and ground state.", "r²SCAN puts the magnetic metals Cr, Fe and Co too low in energy beside many of their compounds, so one that has been made can seem unstable, most of all where that element is among its competing phases.", "r²SCAN can give a metal moments that are too large, or that the real one lacks, and can choose the wrong order."], "caution": "The crystal's structure or ground state is in some doubt; see the notes after the results.", "values": {"anisotropy_constant_MJ_per_m3": -0.076, "anisotropy_energy_meV_per_magnetic_atom": -0.02, "easy_plane_at_right_angles_to": "c", "direction_is_clear_of_the_k_point_error": true, "field_that_turns_it_out_of_the_plane_T": 0.77, "spin_magnetisation_T": 0.25, "orbital_moments_μB": {"spins along c": {"Fe1": 0.056, "Fe2": 0.001, "Fe3": 0.063}, "spins along a": {"Fe1": 0.06, "Fe2": 0.003, "Fe3": 0.06}}}, "structure": {"cell": {"a": 2.765, "c": 16.189}, "sites": [["V", "1a", 0, 0, 0], ["Fe", "1d", 0.5, 0.5, 0.5], ["Fe", "2h", 0.5, 0.5, 0.085], ["Fe", "2h", 0.5, 0.5, 0.2845], ["Al", "2g", 0, 0, 0.1789], ["Al", "2g", 0, 0, 0.3923]], "relaxed_in": "r²SCAN", "starting_structure": "a calculated one from the Alexandria database"}, "ground_state": {"method": "r²SCAN", "program": "dft", "energy_above_hull_meV_per_atom": 65, "magnetic_order": "ferrimagnetic", "kind_of_order_is_decided_in_this_method": false}, "notes_on_the_results": {"notes": ["In the calculated order, spins are parallel out to 2.76 Å, and opposed in all of the Fe1–Fe3 pairs at 3.49 Å and in none of the Fe1–Fe1 pairs at 3.91 Å. That leaves out the Fe atoms with smaller moments. An element's sites are numbered as they come in the structure. The real crystal's pattern can be another.", "Spin–orbit coupling is added to the collinear state by second variation. In r²SCAN the spin moments within atomic spheres are Fe1 −2.53, Fe2 0.17, Fe3 2.54, Al1 −0.05 μB.", "The spins lie in the plane at right angles to c. Along c they cost 0.0197 meV per magnetic atom more, so K = −0.076 MJ/m³, to within about 0.011 from the k-points and how they are summed.", "In meV per magnetic atom, the energy along a less that along c is made of +0.072 from spin–orbit coupling in second variation with smearing, +0.001 from removing the smearing and −0.093 from the dipolar fields between the atoms (without a sample's shape). Half the change in each element's spin–orbit energy is V +0.002, Fe +0.072, Al −0.003. That splits what two elements cause together equally between them, and would add up to the first part if second order were exact.", "Orbital moments are means over a site's atoms, projected on orthogonalised (Löwdin) atomic orbitals, in second variation, and positive where parallel to the atom's spin.", "As a magnet it has no easy axis, and so no magnetic hardness.", "The dipolar part is summed over the spin density of the run without spin–orbit coupling. It leaves out each atom's field on itself, taking an atom to be all the points that lie nearest to it. With touching spheres as the atoms, it would be −0.092 meV per magnetic atom, in place of −0.093.", "In its projected form, r²SCAN sees the spin density only along the direction that is being tested, so a tilt of the spins away from that direction has no exchange field.", "The finest k-mesh has 3,200 points. The directions' energies are summed on it by tetrahedra, which have no smearing but converge more slowly with the k-mesh. The density, the spin and orbital moments and the elements' shares have a Gaussian smearing of 0.1 eV. The PAW data and the cutoff, of 561 eV, are the defaults of the DFT code.", "The remaining notes are on the crystal's structure and ground state.", "The magnetic order is undecided, since the lowest states are too close to rank with confidence."]}, "run_times": {"this_property": ["r²SCAN single point (10 atoms, 400 k-points, spin-polarised): 24 s on 4 vCPUs (Intel Xeon).", "NumPy and SciPy, dipolar sum over the spin density: 6 s on 4 vCPUs (Intel Xeon).", "r²SCAN single point with force-theorem magnetic anisotropy, continued from the converged state (10 atoms, 400 k-points, 3,200-point k-mesh for the non-self-consistent bands, spin-polarised): 3.1 min on 4 vCPUs (Intel Xeon).", "Together these used 14 vCPU-minutes."]}}